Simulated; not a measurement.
{"formula": "Ca3Cr2Si3O12", "space_group": "Ia-3d", "property": "the elastic constants, and the bulk, shear and Young's moduli", "method": {"name": "small strains, starting from the crystal as relaxed in SCAN", "program": "VASP 6.6.1", "run_in": "SCAN", "as_run": ["VASP strained the relaxed crystal, in SCAN."], "in_general": "The cell is strained slightly along each independent direction, its atoms are relaxed, and the elastic constants are read from the stresses, in the ground state's own method and magnetic order. The moduli are Hill's means for a dense polycrystal at 0 K. They say how a perfect crystal gives at first, and nothing of when it yields or breaks. Our DFT code, VASP or ABINIT gives the forces and stresses, and our own scripts fit the constants to them. Outside our DFT code they also relax the atoms, and they correct VASP's stress for its cutoff."}, "notes": ["VASP strained the relaxed crystal, in SCAN."], "structure": {"cell": {"a": 11.976}, "sites": [["Ca", "24c", 0.125, 0, 0.25], ["Cr", "16a", 0, 0, 0], ["Si", "24d", 0.375, 0, 0.25], ["O", "96h", 0.0392, 0.0478, 0.6544]], "relaxed_in": "SCAN", "starting_structure": "a measured one from the Crystallography Open Database"}, "values": {"bulk_modulus_in_GPa": 164, "shear_modulus_in_GPa": 97, "Young's_modulus_in_GPa": 243}, "notes_on_the_results": {"notes": ["Elastic constants in GPa (atoms relaxed under strains of about 1%): C₁₁ = 316, C₁₂ = 88.4, C₄₄ = 87.3.", "A polycrystal, by Hill's mean: bulk modulus 164 GPa, shear modulus 97.1 GPa, Young's modulus 243 GPa, Poisson's ratio 0.25."]}, "run_times": {"this_calculation": ["The learned potential PET-OMat, finite-difference Hessian to precondition DFT's relaxation, 3 runs (80 atoms): 15 to 27 s each on 4 vCPUs (AMD EPYC), summing to 68 s.", "VASP, SCAN relaxation in a fixed cell for the elastic constants, 3 runs (80 atoms, 3×3×3 k-mesh, spin-polarised): from 43 min (2 steps) to 3.2 h (4 steps) on 32 vCPUs (Intel Xeon), summing to 6.5 h.", "Together these used 207 vCPU-hours."]}}